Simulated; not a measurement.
{"property": "core-level binding energies and their shifts (XPS)", "surface": "hydroxylated monoclinic HfO₂(001), with 7.6 bridging OH per nm²", "species": "What this step leaves on the surface.", "step": "First ligand exchange, on hydroxylated monoclinic HfO₂(001), with 7.6 bridging OH per nm²: Si₂Cl₆ binds at O–H and loses Cl as HCl", "equation": "O–H* + Si₂Cl₆ → O–Si(SiCl₃)Cl₂* + HCl", "notation": "A star marks what is bound to the surface. SiCl₃ is trichlorosilyl.", "molecules": ["Si₂Cl₆, hexachlorodisilane (HCDS)", "HCl, hydrogen chloride"], "structure_from": "r²SCAN+rVV10 in our DFT code relaxed it, after a search with a learned potential. In that functional the step's energy is -1.86 eV, where a negative one is downhill. That doesn't show that the step occurs, and the product may have lower forms.", "series": ["Core levels after a step on several surfaces: Si₂Cl₆ binds at X–H and loses Cl as HCl, changing the surface", "Core levels after a step on hydroxylated monoclinic HfO₂(001), with 7.6 bridging OH per nm²: a precursor of Si binds at O–H and loses Cl as HCl, changing the rest of the precursor", "Core levels after a step on hydroxylated monoclinic HfO₂(001), with 7.6 bridging OH per nm²: Si₂Cl₆ loses one Cl after another, the first as it arrives from the gas, changing the number of ligands already lost"], "slab": "The slab was cut from the bulk crystal, with 4 trilayers, of which the lowest is held. Water was split on it, at places that were sought with the learned potential PET-MAD and ranked in r²SCAN+rVV10. Its back has the same ending, which is held too. Here its cell has 72 O, 32 Hf, 15 H, 2 Si and 5 Cl in all, on 1.06 nm², which makes 0.95 of the added species per nm².", "definition": "A binding energy is the energy that takes one electron out of that atom's core shell, with the other electrons relaxed and the nuclei held, as in the main line of an X-ray photoelectron spectrum (XPS). It counts from the clean face's vacuum level, with the substrate's own lines held where they are on the clean face, as spectra are aligned in practice. A measured spectrum counts from the sample's Fermi level, and so lies several eV lower, so it's the distances between the lines here, the substrate's included, that compare with one. A shift is this line less the other, so that a positive one is a higher binding energy. Its initial-state part is the change in the depth of the shell's Kohn–Sham level without a hole, and its final-state part is the rest, which is negative where the hole is better screened. Satellites, multiplets and vibrations are left out.", "method": "Plane-wave PAW DFT in VASP 6.6.1, in r²SCAN, HSE06 and PBEsol, all on that one structure, with a cutoff of 450 eV, real-space projectors, Gaussian smearing of 0.05 eV, the Γ point, and the Coulomb kernel cut off across the vacuum. The PAW files are O, Hf_sv_GW, H, Si_GW and Cl_GW. Each energy is the difference of two self-consistent total energies, with and without the hole (ΔSCF). The hole is spherical and has no spin, and the rest of the core is frozen. The runs have no spin. The electron leaves the slab. Our own classical correction turns the thin slab, with a hole in every cell, into a thick solid with one hole. It treats the hole as a charge in a layered dielectric (after Komsa and Pasquarello, Phys. Rev. Lett. 110, 095505, 2013), whose permittivity is the slab's own answer to a field in r²SCAN. With a hole the bands' fillings are held, with few or no empty bands, so VASP's warnings of too few bands and of their order are expected. The energy is minimised until a step gains under 3 meV, or for at most 16 steps (twice, if those still gain over 30), in PBEsol from the ground state's orbitals, and then in each other functional from the last one's. That aims at the state which grows out of the ground state, though where the hole pulls an empty level down, electrons can drift into it. Charges are Bader's, from critic2, and count the hole's own. They're only a rough guide to a shift, since a hole makes its atom's basin swell, and the border between two atoms of one element moves easily. So a species' gain of Bader electrons overstates what the hole draws from the slab, most of all where its atom is bonded to the surface. A bond here is a distance within about 0.4 Å of the sum of two covalent radii. For H that is 0.3 Å, so a line's fragment may be named without an H that bridges to the surface.", "scale": "The calculation gives only differences, so each functional is made to match one measured line of each element, which no shift depends on: Si 2p3/2 at 107.1 eV in SiH4 gas (our estimate from the 107.3 eV that Ozaki et al., 2016 give for Si 2p, which we take for the doublet's centre); Cl 2p3/2 at 207.39 eV in HCl gas (as given by Beach, 1985); O 1s at 539.9 eV in H2O gas (as given by Ozaki et al., 2016); Hf 4f7/2 at 14.2 eV from the Fermi level in hafnium (as given by the X-Ray Data Booklet), with HSE06 made to match r²SCAN on HfCl4 gas instead. ", "known_errors": "Our lab check was on OH, water and small molecules on oxides, half of them on TiO₂. r²SCAN missed 14 measured shifts between two lines of one element in one sample by 0.30 eV on average, or 11% of their mean size (HSE06 by 0.31 eV and PBEsol by 0.29 eV), and by 1.1 at most, and had the right sign in 14 of the 14 of 0.2 eV or more. It missed 4 distances between lines of unlike elements by 0.34 eV on average, or 0.16% (HSE06 by 0.26 eV and PBEsol by 0.53 eV), and by 0.5 at most. That met our own marks. It had no case like this one, with such a species on this sort of substrate, so these values' errors may be larger. A transition metal's own line in a compound is less sure: r²SCAN missed 6 measured shifts of Ti, Cr, Fe and Co between gases by 0.45 eV on average, or 18% (HSE06 by 0.30 eV). The scale of Hf is set in a metallic crystal, and carries over to other materials less well. On such scales r²SCAN's binding energies of gases were off from measurements by -0.1 to +0.1 eV for Sn, -1.2 to -0.3 eV for Ti, -1.1 to -0.3 eV for Cr, +0.3 to +0.4 eV for Fe and +0.2 to +0.9 eV for Co (at most 0.3%), and no other element was tested. A distance between such a line and another element's has that error too, and shifts between like compounds should be surer. On the molecules by which we chose the PAW files, r²SCAN's shifts differed on average from those of all-electron PySCF, whose whole core relaxes, by 0.18 eV for Si (7%; 6 molecules; 0.11 eV in the final-state part alone), 0.09 eV for Cl (3%; 7 molecules; 0.03 eV in the final-state part alone), 0.03 eV for O (2%; 8 molecules; 0.05 eV in the final-state part alone) and 0.04 eV for Hf (2%; 3 molecules; 0.25 eV in the final-state part alone). In tests on a few insulators and semiconductors, a line moved by 0.03 eV on average and 0.16 at most with the holes twice as far apart, at the same coverage (21 holes, in PBEsol); by 0.03 eV on average and 0.10 at most with a thicker slab (9 holes, in PBEsol); by 0.01 eV on average and 0.08 at most with a finer k-mesh (15 holes, in PBEsol); by 0.03 eV on average and 0.13 at most with a cutoff of 600 eV and exact projectors (9 holes, in r²SCAN). Between our thin slabs of one compound, the distance of the substrate's own lines from each other varies by up to about 0.4 eV (0.7 in SrTiO₃). No shift of a surface species from a free molecule was checked against measurements, and such a one also has the error of the face's vacuum level. The lines are for this coverage, and include the field of the species in the other cells. In three PBEsol tests outside metals, a quarter of the coverage moved a line by 0.14 to 0.37 eV, or 14 to 27% of the species' change to the vacuum level. A line also depends on its structure: bonds 0.02 Å shorter moved one molecule's Hf 4f by 0.22 eV.", "doubts_on_the_structure": ["Each line's atom is described by its bonds in the structure that was used."], "substrate": {"about": "Its own lines are of a hole on one atom near the clean slab's middle, which is only 5 Å under its outermost atoms, moved by their initial-state shifts to the mean of that element's atoms there.", "binding_energy_eV": {"Hf 4f7/2": {"r²SCAN": 21.39, "HSE06": 21.39, "PBEsol": 21.0}, "O 1s": {"r²SCAN": 535.3, "HSE06": 535.31, "PBEsol": 535.4}}, "standard_deviation_of_those_atoms'_levels_in_r²SCAN_eV": {"Hf": 0.03, "O": 0.16}, "electronic_permittivity_in_the_slab's_middle_in_r²SCAN": 4.3, "change_of_the_vacuum_level_from_the_clean_face's_in_r²SCAN_eV": 0.79}, "lines": [{"line": "Si 2p3/2", "atom": "Si1", "which_is": "Si in Cl5Si2, bonded to 2 Cl and Si, and to 3 O of the surface", "atoms_like_it_with_itself": 1, "bond_lengths_ang": {"Cl": [2.23, 2.27], "Si": [2.39], "surface O": [1.72, 1.79, 1.85]}, "height_over_the_clean_face's_outermost_heavy_atom_ang": 0.7, "binding_energy_eV": {"r²SCAN": 107.2, "HSE06": 107.34, "PBEsol": 107.02}, "shifts": [{"from": "free Si2Cl6's Si bonded to 3 Cl and Si", "eV": {"r²SCAN": -1.98, "HSE06": -1.96, "PBEsol": -2.03}, "initial-state_part_in_r²SCAN_eV": -0.8, "final-state_part_in_r²SCAN_eV": -1.18}], "in_r²SCAN": {"bader_charge_without_and_with_the_hole_e": [2.78, 2.04], "species'_gain_of_bader_electrons_with_the_hole": 0.47, "correction_for_the_hole's_images_already_included_eV": 3.38}}, {"line": "Cl 2p3/2", "atom": "Cl2", "which_is": "Cl in Cl5Si2, bonded to Si, and to Hf of the surface", "atoms_like_it_with_itself": 1, "bond_lengths_ang": {"Si": [2.27], "surface Hf": [2.68]}, "hydrogen_bonds": ["accepted from O, 2.50 Å from the H"], "height_over_the_clean_face's_outermost_heavy_atom_ang": 1.2, "binding_energy_eV": {"r²SCAN": 203.92, "HSE06": 203.93, "PBEsol": 203.93}, "shifts": [{"from": "free Si2Cl6's Cl bonded to Si", "eV": {"r²SCAN": -2.54, "HSE06": -2.53, "PBEsol": -2.49}, "initial-state_part_in_r²SCAN_eV": -1.12, "final-state_part_in_r²SCAN_eV": -1.42}], "in_r²SCAN": {"bader_charge_without_and_with_the_hole_e": [-0.73, -0.02], "species'_gain_of_bader_electrons_with_the_hole": 0.19, "correction_for_the_hole's_images_already_included_eV": 3.37}}, {"line": "Cl 2p3/2", "atom": "Cl3", "which_is": "Cl in Cl5Si2, bonded to Si, and to Hf of the surface", "atoms_like_it_with_itself": 1, "bond_lengths_ang": {"Si": [2.15], "surface Hf": [2.92]}, "height_over_the_clean_face's_outermost_heavy_atom_ang": 1.5, "binding_energy_eV": {"r²SCAN": 204.66, "HSE06": 204.67, "PBEsol": 204.6}, "shifts": [{"from": "free Si2Cl6's Cl bonded to Si", "eV": {"r²SCAN": -1.8, "HSE06": -1.8, "PBEsol": -1.82}, "initial-state_part_in_r²SCAN_eV": -0.48, "final-state_part_in_r²SCAN_eV": -1.32}], "in_r²SCAN": {"bader_charge_without_and_with_the_hole_e": [-0.73, -0.02], "species'_gain_of_bader_electrons_with_the_hole": 0.14, "correction_for_the_hole's_images_already_included_eV": 3.49}}, {"line": "Si 2p3/2", "atom": "Si4", "which_is": "Si in Cl5Si2, bonded to 3 Cl and Si", "atoms_like_it_with_itself": 1, "bond_lengths_ang": {"Cl": [2.04, 2.08, 2.15], "Si": [2.39]}, "height_over_the_clean_face's_outermost_heavy_atom_ang": 2.4, "binding_energy_eV": {"r²SCAN": 107.09, "HSE06": 107.23, "PBEsol": 106.98}, "shifts": [{"from": "free Si2Cl6's Si bonded to 3 Cl and Si", "eV": {"r²SCAN": -2.1, "HSE06": -2.07, "PBEsol": -2.07}, "initial-state_part_in_r²SCAN_eV": -1.06, "final-state_part_in_r²SCAN_eV": -1.04}], "in_r²SCAN": {"bader_charge_without_and_with_the_hole_e": [1.77, 1.32], "species'_gain_of_bader_electrons_with_the_hole": 0.18, "correction_for_the_hole's_images_already_included_eV": 3.58}}, {"line": "Cl 2p3/2", "atom": "Cl5", "which_is": "Cl in Cl5Si2, bonded to Si", "atoms_like_it_with_itself": 1, "bond_lengths_ang": {"Si": [2.23]}, "height_over_the_clean_face's_outermost_heavy_atom_ang": 2.0, "binding_energy_eV": {"r²SCAN": 203.19, "HSE06": 203.19, "PBEsol": 203.21}, "shifts": [{"from": "free Si2Cl6's Cl bonded to Si", "eV": {"r²SCAN": -3.27, "HSE06": -3.28, "PBEsol": -3.21}, "initial-state_part_in_r²SCAN_eV": -2.01, "final-state_part_in_r²SCAN_eV": -1.26}], "in_r²SCAN": {"bader_charge_without_and_with_the_hole_e": [-0.76, -0.01], "species'_gain_of_bader_electrons_with_the_hole": 0.16, "correction_for_the_hole's_images_already_included_eV": 3.49}}, {"line": "Cl 2p3/2", "atom": "Cl6", "which_is": "Cl in Cl5Si2, bonded to Si", "atoms_like_it_with_itself": 2, "bond_lengths_ang": {"Si": [2.04]}, "height_over_the_clean_face's_outermost_heavy_atom_ang": 4.2, "binding_energy_eV": {"r²SCAN": 204.59, "HSE06": 204.59, "PBEsol": 204.54}, "shifts": [{"from": "free Si2Cl6's Cl bonded to Si", "eV": {"r²SCAN": -1.87, "HSE06": -1.87, "PBEsol": -1.88}, "initial-state_part_in_r²SCAN_eV": -0.9, "final-state_part_in_r²SCAN_eV": -0.97}], "in_r²SCAN": {"bader_charge_without_and_with_the_hole_e": [-0.73, 0.02], "species'_gain_of_bader_electrons_with_the_hole": 0.16, "range_of_the_like_atoms'_initial-state_shifts_from_this_one_eV": [0.0, 0.21], "correction_for_the_hole's_images_already_included_eV": 3.78}}, {"line": "O 1s", "atom": "O7", "which_is": "surface O bonded to H and 2 Hf, and to Si of the species", "atoms_like_it_with_itself": 1, "bond_lengths_ang": {"H": [0.97], "Hf": [2.25, 2.35], "species Si": [1.85]}, "height_over_the_clean_face's_outermost_heavy_atom_ang": 0.2, "binding_energy_eV": {"r²SCAN": 537.87, "HSE06": 537.87, "PBEsol": 537.82}, "shifts": [{"from": "the substrate's own line", "eV": {"r²SCAN": 2.57, "HSE06": 2.56, "PBEsol": 2.42}, "initial-state_part_in_r²SCAN_eV": 1.59, "final-state_part_in_r²SCAN_eV": 0.98}], "in_r²SCAN": {"bader_charge_without_and_with_the_hole_e": [-1.42, -0.89], "correction_for_the_hole's_images_already_included_eV": 3.28}}, {"line": "Hf 4f7/2", "atom": "Hf8", "which_is": "surface Hf bonded to 6 O, and to Cl of the species", "atoms_like_it_with_itself": 1, "bond_lengths_ang": {"O": [1.98, 2.08, 2.11, 2.12, 2.2, 2.28], "species Cl": [2.68]}, "height_over_the_clean_face's_outermost_heavy_atom_ang": -1.1, "binding_energy_eV": {"r²SCAN": 21.28, "HSE06": 21.28, "PBEsol": 20.9}, "shifts": [{"from": "the substrate's own line", "eV": {"r²SCAN": -0.11, "HSE06": -0.11, "PBEsol": -0.1}, "initial-state_part_in_r²SCAN_eV": -0.23, "final-state_part_in_r²SCAN_eV": 0.12}], "in_r²SCAN": {"bader_charge_without_and_with_the_hole_e": [2.62, 2.76], "correction_for_the_hole's_images_already_included_eV": 3.14}}, {"line": "Hf 4f7/2", "atom": "Hf9", "which_is": "surface Hf bonded to 6 O, and to Cl of the species", "atoms_like_it_with_itself": 1, "bond_lengths_ang": {"O": [1.99, 2.05, 2.07, 2.1, 2.21, 2.25], "species Cl": [2.92]}, "height_over_the_clean_face's_outermost_heavy_atom_ang": -1.2, "binding_energy_eV": {"r²SCAN": 21.78, "HSE06": 21.81, "PBEsol": 21.35}, "shifts": [{"from": "the substrate's own line", "eV": {"r²SCAN": 0.39, "HSE06": 0.42, "PBEsol": 0.35}, "initial-state_part_in_r²SCAN_eV": 0.31, "final-state_part_in_r²SCAN_eV": 0.08}], "in_r²SCAN": {"bader_charge_without_and_with_the_hole_e": [2.62, 2.74], "correction_for_the_hole's_images_already_included_eV": 3.16}}, {"line": "O 1s", "atom": "O10", "which_is": "surface O bonded to 2 Hf, and to Si of the species", "atoms_like_it_with_itself": 2, "bond_lengths_ang": {"Hf": [2.13, 2.2], "species Si": [1.72]}, "height_over_the_clean_face's_outermost_heavy_atom_ang": -0.7, "binding_energy_eV": {"r²SCAN": 535.54, "HSE06": 535.54, "PBEsol": 535.61}, "shifts": [{"from": "the substrate's own line", "eV": {"r²SCAN": 0.24, "HSE06": 0.23, "PBEsol": 0.21}, "initial-state_part_in_r²SCAN_eV": -0.17, "final-state_part_in_r²SCAN_eV": 0.41}], "in_r²SCAN": {"bader_charge_without_and_with_the_hole_e": [-1.47, -0.88], "range_of_the_like_atoms'_initial-state_shifts_from_this_one_eV": [0.0, 0.29], "correction_for_the_hole's_images_already_included_eV": 3.21}}], "agreement_of_the_functionals": {"shifts_whose_sign_they_agree_on": 10, "shifts_whose_sign_they_disagree_on": 0, "their_mean_span": "0.05 eV, or 3% of the shifts' mean size"}, "clean_face's_top_atoms'_binding_energies_in_r²SCAN_eV": ["O bonded to H and 2 Hf, 0.0 Å deep: 536.45", "Hf bonded to 6 O, 1.2 Å deep: 21.38", "Hf bonded to 7 O, 1.5 Å deep: 21.54", "O bonded to 2 Hf, 0.3 Å deep: 534.67", "O bonded to 3 Hf, 1.7 Å deep: 535.20", "O bonded to 4 Hf, 2.8 Å deep: 535.68", "O bonded to H and 2 Hf, 0.7 Å deep: 536.60"], "structure": {"about": "In Å, with z along the outward normal. The atoms with lines are numbered, and the rest of the species and the slab's nearest atoms follow.", "cell_ang": [[10.179, 0.0, 0.0], [0.0, 10.368, 0.0], [0.0, 0.0, 26.0]], "atoms": ["Si1 0.00 0.00 0.00", "Cl2 -1.77 1.30 0.54", "Cl3 3.26 1.20 0.81", "Si4 1.33 0.96 1.73", "Cl5 -0.75 -1.67 1.27", "Cl6 1.73 -0.01 3.48", "O7 1.42 -1.05 -0.54", "Hf8 -2.73 0.42 -1.80", "Hf9 2.44 0.43 -1.88", "O10 -0.84 -0.62 -1.37", "Cl 0.84 2.91 2.23", "H 1.76 -1.73 0.06", "O 0.78 1.27 -0.98", "O -4.27 1.40 -1.06", "O 3.58 1.96 -2.46", "O 1.83 -1.05 -3.16", "O -1.50 1.94 -2.49", "O 4.17 -0.67 -1.45", "O -3.26 -1.04 -3.23", "O -3.56 -1.21 -0.72", "Hf 0.25 -2.27 -2.17", "O 1.33 1.47 -3.49", "O -3.76 1.48 -3.53", "H 1.53 3.74 0.11", "H -3.01 3.35 -0.19", "H 4.78 -0.05 -0.98", "O 1.11 -3.67 -0.97", "H -3.10 -1.69 -0.02", "O -0.49 -1.51 -4.07", "O -1.45 -3.30 -2.46", "Hf -4.81 2.94 -2.17", "O 1.57 3.89 -0.84", "Hf 0.24 2.94 -2.22", "Hf 2.90 2.59 -4.45", "Hf -4.75 -2.27 -2.16"]}, "run_times": ["the ground state of a slab in VASP, in PBEsol and then r²SCAN and then HSE06, with its answer to a field (126 atoms): 2,942 s on 16 vCPUs (AMD EPYC).", "a core hole of a slab in VASP, in PBEsol and then r²SCAN and then HSE06, 10 runs (126 atoms): 1,185 to 2,219 s each on 16 vCPUs (AMD EPYC, Intel Xeon)."]}